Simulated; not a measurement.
{"formula": "ZrPd8In2", "space_group": "C2/m", "property": "relaxed structure and formation energy", "method": {"name": "r²SCAN", "program": "dft", "known_error": "On alloys and other crystals with few anions or none in our tests, it missed measured formation enthalpies by 0.05 eV per atom and volumes by 1.5% on average. Its competing phases and elements may have used any of our builds. Put on one zero, their energies agreed within 0.13 meV per atom in nine of ten, but about one magnetic run in fifty ended in another state."}, "notes": ["A learned potential took the relaxation's first steps, and DFT finished it. No distortion of lower symmetry was looked for, except any that an order of spins or orbitals brings, so the crystal may be unstable against one.", "The hull is built from a list of measured and predicted phases of these elements, in the same method. Most of those were relaxed by a learned potential and then loosely by DFT, which in a few left the potential's cell as it was.", "In our tests the cohesive energies of 22 transition metals missed by 0.4 eV per atom on average, and a compound carries its elements' errors in proportion.", "The states at the Fermi level are averaged over about 0.1 eV.", "A label such as Pd1 counts that element's sites, in the structure's order.", "The formation energy is relative to ω-Zr (lower in r²SCAN than its usual form), fcc Pd (ferromagnetic in r²SCAN, unlike the real metal; the moments lower that metal by about 10 meV per Pd atom) and tetragonal In.", "Our list of phases has no other structure of this formula, so none was compared."], "structure": {"cell": {"a": 14.285, "b": 4.095, "c": 6.407, "beta": 107.53}, "sites": [["Zr", "2a", 0, 0, 0], ["Pd", "4i", 0.0941, 0, 0.4517], ["Pd", "4i", 0.1783, 0, 0.9155], ["Pd", "4i", 0.3617, 0, 0.817], ["Pd", "4i", 0.4606, 0, 0.2742], ["In", "4i", 0.2813, 0, 0.3463]], "relaxed_in": "r²SCAN", "before_relaxation": {"source": "a calculated one from the Alexandria database", "space_group": "C2/m", "cell": {"a": 14.454, "b": 4.12, "c": 6.471, "beta": 107.34}, "sites": [["Zr", "2a", 0, 0, 0], ["Pd", "4i", 0.0939, 0, 0.4523], ["Pd", "4i", 0.1783, 0, 0.9153], ["Pd", "4i", 0.3621, 0, 0.8173], ["Pd", "4i", 0.4604, 0, 0.2742], ["In", "4i", 0.2809, 0, 0.3459]]}}, "values": {"formation_energy_eV_per_atom": -0.581, "energy_above_hull_meV_per_atom": 86, "cohesive_energy_eV_per_atom": 4.52, "band_gap_eV": 0.0, "states_at_fermi_level_per_eV_per_atom": 0.45, "unenhanced_sommerfeld_coefficient_mJ_per_K2_per_mol_of_atoms": 1.06, "density_g_per_cm3": 10.89, "volume_Å3_per_atom": 16.25, "magnetic_order": "none", "dimensions_of_bonding": 3, "is_polar": false, "nearest_neighbours_Å": {"Pd–In": 2.71, "Zr–Pd": 2.76, "Pd–Pd": 2.77}, "neighbours": {"Zr": "12 Pd at 2.76 to 2.86 Å [cuboctahedron]", "Pd1": "3 In (2 at 2.77 and 1 at 2.95 Å), 8 Pd at 2.80 to 2.95 Å and 1 Zr at 2.80 Å [cuboctahedron]", "Pd2": "3 In (1 at 2.71 and 2 at 2.81 Å), 1 Zr at 2.76 Å and 8 Pd at 2.84 to 2.87 Å [cuboctahedron]", "Pd3": "7 Pd (1 at 2.77, 3 at 2.84 and 3 at 2.87 Å), 2 Zr at 2.84 Å and 3 In (2 at 2.86 and 1 at 2.89 Å) [cuboctahedron]", "Pd4": "1 In at 2.74 Å, 9 Pd at 2.77 to 2.95 Å and 2 Zr at 2.86 Å [cuboctahedron]", "In": "10 Pd at 2.71 to 2.95 Å and 2 In at 3.15 Å [cuboctahedron]"}, "shortest_distances_of_other_pairs_Å": {"Zr–In": 3.96}, "lowest_mixture_of_other_formulas": [{"formula": "ZrPd6In", "space_group": "P4/mmm", "share_of_atoms": 0.727, "formation_energy_eV_per_atom": -0.705, "structure_is_from": "Alexandria"}, {"formula": "Pd2In", "space_group": "Pnma", "share_of_atoms": 0.273, "formation_energy_eV_per_atom": -0.566, "structure_is_from": "the Materials Project"}], "energy_above_that_mixture_meV_per_atom": 86}, "notes_on_the_results": {"notes": ["No lower state came from starting with parallel spins."]}, "run_times": {"relaxation_and_ground_state": ["The learned potential PET-MAD, first guess at the structure, which DFT may not use (11 atoms): 11 s on 4 vCPUs (AMD EPYC).", "r²SCAN single point, 2 runs (11 atoms): 9 s (200 k-points, light settings) and 28 s (72 k-points, spin-polarised) on 4 vCPUs.", "r²SCAN single point, 3 runs (11 atoms): from 11 s to 23 s (both of those: 200 k-points, spin-polarised, light settings) on 16 vCPUs (Intel Xeon), summing to 56 s.", "r²SCAN relaxation, 2 runs (11 atoms): 18 s (225 k-points, 5 steps) and 37 s (540 k-points, 4 steps) on 16 vCPUs (Intel Xeon).", "r²SCAN single point with band energies (11 atoms, 240 k-points, bands at 366 k-points): 28 s on 16 vCPUs (Intel Xeon).", "Together these used 40 vCPU-minutes."]}}